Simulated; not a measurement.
{"formula": "Tl2CdGeTe4", "space_group": "I-42m", "property": "piezoelectric response", "method": {"name": "r²SCAN+rVV10, from the Berry phases and stresses of strained cells, the Born charges and the vibrations at Γ, at 0 K, with the response to a field in r²SCAN", "program": "dft", "known_error": "In our tests of r²SCAN on three crystals like wurtzite, d₃₃ was 2 to 20% from the measured one, and a soft crystal's coefficients, or those whose electrons' and atoms' parts largely cancel, can be much further off."}, "notes": ["The coefficients are the independent ones of one domain, in Voigt's notation, with x along a and y in the plane of a and b. e is for a held strain, and d for a free crystal. Both change sign in the inverted crystal.", "The values leave out spin–orbit coupling."], "caution": "The crystal's structure or ground state is in some doubt; see the notes after the results.", "values": {"largest_longitudinal_e_C_per_m2": 0.47, "largest_longitudinal_d_pC_per_N": 17.2, "largest_shear_d_pC_per_N": 34.1, "size_of_hydrostatic_d_pC_per_N": 0.0, "largest_longitudinal_g_mV_m_per_N": 70.9, "largest_thickness_coupling_k2_percent": 2.1, "largest_shear_thickness_coupling_k2_percent": 5.0, "largest_clamped_film_e31f_C_per_m2": 0.5, "largest_harvesting_figure_GPa": 0.94, "e_C_per_m2": {"e14": 0.39, "e36": 0.45}, "d_pC_per_N": {"d14": 27.7, "d36": 34.1}, "elastic_constants_GPa": {"C11": 38.8, "C12": 20.0, "C13": 17.7, "C33": 60.9, "C44": 13.9, "C66": 13.2}}, "structure": {"cell": {"a": 8.443, "c": 7.102}, "sites": [["Tl", "4c", 0, 0.5, 0], ["Cd", "2a", 0, 0, 0], ["Ge", "2b", 0, 0, 0.5], ["Te", "8i", 0.174, 0.174, 0.2753]], "relaxed_in": "r²SCAN+rVV10", "starting_structure": "a measured one from the Crystallography Open Database"}, "ground_state": {"method": "r²SCAN+rVV10", "program": "dft", "energy_above_hull_meV_per_atom": 0, "magnetic_order": "none"}, "notes_on_the_results": {"notes": ["The longitudinal e is largest in size along (x, y, z) = (0.58, 0.58, 0.58), at +0.47 C/m². Of that, −0.08 comes from the electrons with the atoms held, and +0.55 from the atoms' shifts.", "A plate's most nearly longitudinal thickness vibration has a coupling k² of up to 2.1%, with the plate's normal along (x, y, z) = (0.61, 0.61, 0.52). Along it, the static permittivity with the cell held is 25.7, and the stiffness against stretching is 45 GPa. A shear thickness vibration's k² is up to 5.0%, with the normal along (x, y, z) = (0.74, 0.00, 0.68). Its motion is along (x, y, z) = (0.00, 1.00, 0.00), with an e of 0.42 C/m² in size and a stiffness at zero field of 13.5 GPa. The static permittivity along that normal is 27.2.", "In a film that its substrate holds in the plane, the transverse coefficient e₃₁,f, which is the charge on its faces for a stretch in the plane, is up to 0.50 C/m² in size, with the film's normal along (x, y, z) = (0.39, 0.39, 0.83). With that normal, e₃₁,f is −0.50 C/m² for a stretch along (x, y, z) = (0.71, −0.71, 0.00), against −0.04 for one across that. Of the −0.50, +0.03 comes from the electrons with the atoms held, and −0.53 from the atoms' shifts, to which the vibration at 28 cm⁻¹ (63% Tl and 27% Te, by kinetic energy) gives −0.43. The harvesting figure e₃₁,f²/ε is up to 0.94 GPa, with the normal along (x, y, z) = (0.44, 0.44, 0.78), where e₃₁,f is 0.49 C/m² in size and the film's relative permittivity is 29.3.", "In size, the largest longitudinal d is 17.2 pC/N, along (x, y, z) = (0.58, 0.58, 0.58). The largest voltage coefficient g of a plate with electrodes on its faces, which is d over the free crystal's permittivity, both along its normal, is 70.9 mV m/N, along (x, y, z) = (0.60, 0.60, 0.54). The largest shear coefficient of any cut is 34.1 pC/N in size, with the field along c, and the shear in the plane normal to the field. The crystal isn't polar, so an equal pressure on all sides gives no polarisation.", "The remaining notes are on the crystal's structure and ground state.", "In r²SCAN+rVV10, a gap as narrow as this crystal's is often half the real one, or less."]}, "run_times": {"this_property": ["r²SCAN+rVV10 finite-difference Γ-point phonons with their ground state, 2 runs (8 atoms): 90 s (192 k-points) and 4.0 min (9×9×9 k-mesh) on 16 vCPUs (AMD EPYC).", "r²SCAN DFPT permittivity and Born charges with their ground state (8 atoms, 192 k-points, further k-points of its own for the field's response): 3.6 min on 4 vCPUs (Intel Xeon 6975P-C).", "r²SCAN+rVV10 single point with Berry-phase polarisation, 2 runs (8 atoms, 7×7×7 k-mesh): 21 to 32 s each on 4 vCPUs (AMD EPYC).", "r²SCAN+rVV10 single point with Berry-phase polarisation, 3 runs (8 atoms, 7×7×7 k-mesh): 12 to 16 s each on 16 vCPUs (AMD EPYC), summing to 43 s.", "Together these used 2.0 vCPU-hours."]}}